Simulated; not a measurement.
{"series": "Responses to fields and strains: GaN with n Er on cation sites, in a cell of 48 formula units, stress-free", "what_changes": "the number n", "about": "These values are gathered from the members' own records, and the series may have further members that aren't given here. A pair of members is compared in the methods that have both. The methods disagree on it if two put it in opposite orders, each by more than any stated margin, and it's otherwise too close to tell if one is within that margin. Signs are counted likewise. A percentage is null where the mean size is within the margin. Agreement between methods doesn't show that they're right.", "quantities": [{"quantity": "the wurtzite phase's static permittivity along c", "methods_and_checks": ["DFT, for one domain at 0 K, from structures that the learned potential PET-MAD proposed. Each functional has its own relaxations. Against measurements, the static permittivity of stress-free cells in r²SCAN+rVV10 had errors of +0 to +1% (2 values) in GaN."], "members": [{"member": "n = 0 (Ga48N48)", "r²SCAN+rVV10": 10.54, "r²SCAN": 10.63, "PBEsol": 11.19, "LDA": 10.7, "HSE06": 10.28}, {"member": "n = 2 (Ga46Er2N48)", "r²SCAN+rVV10": 10.86, "r²SCAN": 10.95, "PBEsol": 11.51, "LDA": 11.03, "HSE06": 10.6}, {"member": "n = 4 (Ga44Er4N48)", "r²SCAN+rVV10": 11.35, "r²SCAN": 11.44, "PBEsol": 12.01, "LDA": 11.54, "HSE06": 11.09}, {"member": "n = 8 (Ga40Er8N48)", "r²SCAN+rVV10": 12.11, "r²SCAN": 12.2, "PBEsol": 12.8, "LDA": 12.34, "HSE06": 11.85}, {"member": "n = 12 (Ga36Er12N48)", "r²SCAN+rVV10": 12.97, "r²SCAN": 13.05, "PBEsol": 13.68, "LDA": 13.24, "HSE06": 12.71}, {"member": "n = 16 (Ga32Er16N48)", "r²SCAN+rVV10": 13.89, "r²SCAN": 13.96, "PBEsol": 14.63, "LDA": 14.19, "HSE06": 13.61}, {"member": "n = 20 (Ga28Er20N48)", "r²SCAN+rVV10": 14.05, "r²SCAN": 14.07, "PBEsol": 14.75, "LDA": 14.37, "HSE06": 13.69}, {"member": "n = 24 (Ga24Er24N48)", "r²SCAN+rVV10": 15.61, "r²SCAN": 15.64, "PBEsol": 16.37, "LDA": 15.97, "HSE06": 15.29}], "agreement": {"margin": 0.05, "all methods": {"on_each_member's_sign": {"agree": 8, "disagree": 0}, "on_each_pair's_order": {"agree": 28, "disagree": 0}}, "r²SCAN against r²SCAN+rVV10": {"on_each_member's_sign": {"agree": 8, "disagree": 0}, "on_each_pair's_order": {"agree": 28, "disagree": 0}, "mean_difference": 0.07, "mean_absolute_difference_as_percent_of_the_mean_size": 0.6, "mean_absolute_difference_in_changes_between_members_as_percent_of_their_mean_size": 1.4}, "PBEsol against r²SCAN+rVV10": {"on_each_member's_sign": {"agree": 8, "disagree": 0}, "on_each_pair's_order": {"agree": 28, "disagree": 0}, "mean_difference": 0.695, "mean_absolute_difference_as_percent_of_the_mean_size": 5.5, "mean_absolute_difference_in_changes_between_members_as_percent_of_their_mean_size": 2.3}, "LDA against r²SCAN+rVV10": {"on_each_member's_sign": {"agree": 8, "disagree": 0}, "on_each_pair's_order": {"agree": 28, "disagree": 0}, "mean_difference": 0.25, "mean_absolute_difference_as_percent_of_the_mean_size": 2.0, "mean_absolute_difference_in_changes_between_members_as_percent_of_their_mean_size": 4.2}, "HSE06 against r²SCAN+rVV10": {"on_each_member's_sign": {"agree": 8, "disagree": 0}, "on_each_pair's_order": {"agree": 28, "disagree": 0}, "mean_difference": -0.283, "mean_absolute_difference_as_percent_of_the_mean_size": 2.2, "mean_absolute_difference_in_changes_between_members_as_percent_of_their_mean_size": 1.8}}}, {"quantity": "the wurtzite phase's e33, in C/m²", "methods_and_checks": ["DFT, for one domain at 0 K, from structures that the learned potential PET-MAD proposed. Each functional has its own relaxations. This quantity wasn't checked against measurements in GaN."], "members": [{"member": "n = 0 (Ga48N48)", "r²SCAN+rVV10": 0.79, "r²SCAN": 0.73, "PBEsol": 0.75, "LDA": 0.81, "HSE06": 0.77}, {"member": "n = 2 (Ga46Er2N48)", "r²SCAN+rVV10": 0.89, "r²SCAN": 0.82, "PBEsol": 0.85, "LDA": 0.91, "HSE06": 0.87}, {"member": "n = 4 (Ga44Er4N48)", "r²SCAN+rVV10": 1.08, "r²SCAN": 1.01, "PBEsol": 1.04, "LDA": 1.11, "HSE06": 1.06}, {"member": "n = 8 (Ga40Er8N48)", "r²SCAN+rVV10": 1.3, "r²SCAN": 1.22, "PBEsol": 1.27, "LDA": 1.34, "HSE06": 1.27}, {"member": "n = 12 (Ga36Er12N48)", "r²SCAN+rVV10": 1.58, "r²SCAN": 1.5, "PBEsol": 1.56, "LDA": 1.64, "HSE06": 1.53}, {"member": "n = 16 (Ga32Er16N48)", "r²SCAN+rVV10": 1.8, "r²SCAN": 1.72, "PBEsol": 1.79, "LDA": 1.87, "HSE06": 1.74}, {"member": "n = 20 (Ga28Er20N48)", "r²SCAN+rVV10": 1.94, "r²SCAN": 1.83, "PBEsol": 1.9, "LDA": 1.99, "HSE06": 1.86}, {"member": "n = 24 (Ga24Er24N48)", "r²SCAN+rVV10": 2.43, "r²SCAN": 2.34, "PBEsol": 2.42, "LDA": 2.5, "HSE06": 2.36}], "agreement": {"margin": 0.015, "all methods": {"on_each_member's_sign": {"agree": 8, "disagree": 0}, "on_each_pair's_order": {"agree": 28, "disagree": 0}}, "r²SCAN against r²SCAN+rVV10": {"on_each_member's_sign": {"agree": 8, "disagree": 0}, "on_each_pair's_order": {"agree": 28, "disagree": 0}, "mean_difference": -0.08, "mean_absolute_difference_as_percent_of_the_mean_size": 5.4, "mean_absolute_difference_in_changes_between_members_as_percent_of_their_mean_size": 2.5}, "PBEsol against r²SCAN+rVV10": {"on_each_member's_sign": {"agree": 8, "disagree": 0}, "on_each_pair's_order": {"agree": 28, "disagree": 0}, "mean_difference": -0.0288, "mean_absolute_difference_as_percent_of_the_mean_size": 1.9, "mean_absolute_difference_in_changes_between_members_as_percent_of_their_mean_size": 2.2}, "LDA against r²SCAN+rVV10": {"on_each_member's_sign": {"agree": 8, "disagree": 0}, "on_each_pair's_order": {"agree": 28, "disagree": 0}, "mean_difference": 0.045, "mean_absolute_difference_as_percent_of_the_mean_size": 3.0, "mean_absolute_difference_in_changes_between_members_as_percent_of_their_mean_size": 3.7}, "HSE06 against r²SCAN+rVV10": {"on_each_member's_sign": {"agree": 8, "disagree": 0}, "on_each_pair's_order": {"agree": 28, "disagree": 0}, "mean_difference": -0.0438, "mean_absolute_difference_as_percent_of_the_mean_size": 3.0, "mean_absolute_difference_in_changes_between_members_as_percent_of_their_mean_size": 4.2}}}, {"quantity": "the wurtzite phase's d33 with its plane clamped, in pm/V", "methods_and_checks": ["DFT, for one domain at 0 K, from structures that the learned potential PET-MAD proposed. Each functional has its own relaxations. This quantity wasn't checked against measurements in GaN."], "members": [{"member": "n = 0 (Ga48N48)", "r²SCAN+rVV10": 1.96, "r²SCAN": 1.82, "PBEsol": 1.96, "LDA": 1.98, "HSE06": 1.92}, {"member": "n = 2 (Ga46Er2N48)", "r²SCAN+rVV10": 2.4, "r²SCAN": 2.25, "PBEsol": 2.42, "LDA": 2.43, "HSE06": 2.37}, {"member": "n = 4 (Ga44Er4N48)", "r²SCAN+rVV10": 3.21, "r²SCAN": 3.03, "PBEsol": 3.28, "LDA": 3.28, "HSE06": 3.15}, {"member": "n = 8 (Ga40Er8N48)", "r²SCAN+rVV10": 4.49, "r²SCAN": 4.27, "PBEsol": 4.66, "LDA": 4.61, "HSE06": 4.4}, {"member": "n = 12 (Ga36Er12N48)", "r²SCAN+rVV10": 6.22, "r²SCAN": 5.93, "PBEsol": 6.54, "LDA": 6.48, "HSE06": 6.05}, {"member": "n = 16 (Ga32Er16N48)", "r²SCAN+rVV10": 8.16, "r²SCAN": 7.82, "PBEsol": 8.66, "LDA": 8.53, "HSE06": 7.94}, {"member": "n = 20 (Ga28Er20N48)", "r²SCAN+rVV10": 10.11, "r²SCAN": 9.55, "PBEsol": 10.5, "LDA": 10.36, "HSE06": 9.72}, {"member": "n = 24 (Ga24Er24N48)", "note": "Its own record lists a doubt. The wurtzite phase's softest strain has a modulus of 40 GPa in r²SCAN+rVV10, 42 GPa in r²SCAN, 31 GPa in PBEsol, 21 GPa in LDA and 44 GPa in HSE06, so the constants d that involve it are uncertain.", "r²SCAN+rVV10": 14.48, "r²SCAN": 14.05, "PBEsol": 15.38, "LDA": 14.98, "HSE06": 14.34}], "agreement": {"margin": 0.05, "all methods": {"on_each_member's_sign": {"agree": 8, "disagree": 0}, "on_each_pair's_order": {"agree": 28, "disagree": 0}}, "r²SCAN against r²SCAN+rVV10": {"on_each_member's_sign": {"agree": 8, "disagree": 0}, "on_each_pair's_order": {"agree": 28, "disagree": 0}, "mean_difference": -0.289, "mean_absolute_difference_as_percent_of_the_mean_size": 4.5, "mean_absolute_difference_in_changes_between_members_as_percent_of_their_mean_size": 3.4}, "PBEsol against r²SCAN+rVV10": {"on_each_member's_sign": {"agree": 8, "disagree": 0}, "on_each_pair's_order": {"agree": 28, "disagree": 0}, "mean_difference": 0.296, "mean_absolute_difference_as_percent_of_the_mean_size": 4.6, "mean_absolute_difference_in_changes_between_members_as_percent_of_their_mean_size": 6.9}, "LDA against r²SCAN+rVV10": {"on_each_member's_sign": {"agree": 8, "disagree": 0}, "on_each_pair's_order": {"agree": 28, "disagree": 0}, "mean_difference": 0.203, "mean_absolute_difference_as_percent_of_the_mean_size": 3.2, "mean_absolute_difference_in_changes_between_members_as_percent_of_their_mean_size": 4.0}, "HSE06 against r²SCAN+rVV10": {"on_each_member's_sign": {"agree": 8, "disagree": 0}, "on_each_pair's_order": {"agree": 28, "disagree": 0}, "mean_difference": -0.142, "mean_absolute_difference_as_percent_of_the_mean_size": 2.2, "mean_absolute_difference_in_changes_between_members_as_percent_of_their_mean_size": 2.7}}}, {"quantity": "the wurtzite phase's thickness coupling kt², in %", "methods_and_checks": ["DFT, for one domain at 0 K, from structures that the learned potential PET-MAD proposed. Each functional has its own relaxations. This quantity wasn't checked against measurements in GaN."], "members": [{"member": "n = 0 (Ga48N48)", "r²SCAN+rVV10": 1.6, "r²SCAN": 1.4, "PBEsol": 1.5, "LDA": 1.7, "HSE06": 1.6}, {"member": "n = 2 (Ga46Er2N48)", "r²SCAN+rVV10": 2.2, "r²SCAN": 1.9, "PBEsol": 2.0, "LDA": 2.2, "HSE06": 2.2}, {"member": "n = 4 (Ga44Er4N48)", "r²SCAN+rVV10": 3.3, "r²SCAN": 2.9, "PBEsol": 3.1, "LDA": 3.4, "HSE06": 3.3}, {"member": "n = 8 (Ga40Er8N48)", "r²SCAN+rVV10": 5.2, "r²SCAN": 4.6, "PBEsol": 5.0, "LDA": 5.4, "HSE06": 5.1}, {"member": "n = 12 (Ga36Er12N48)", "r²SCAN+rVV10": 7.9, "r²SCAN": 7.1, "PBEsol": 7.8, "LDA": 8.3, "HSE06": 7.6}, {"member": "n = 16 (Ga32Er16N48)", "r²SCAN+rVV10": 10.7, "r²SCAN": 9.8, "PBEsol": 10.7, "LDA": 11.3, "HSE06": 10.3}, {"member": "n = 20 (Ga28Er20N48)", "r²SCAN+rVV10": 13.6, "r²SCAN": 12.3, "PBEsol": 13.3, "LDA": 13.9, "HSE06": 13.0}, {"member": "n = 24 (Ga24Er24N48)", "r²SCAN+rVV10": 20.3, "r²SCAN": 19.2, "PBEsol": 20.4, "LDA": 20.9, "HSE06": 20.0}], "agreement": {"margin": 0.15, "all methods": {"on_each_member's_sign": {"agree": 8, "disagree": 0}, "on_each_pair's_order": {"agree": 28, "disagree": 0}}, "r²SCAN against r²SCAN+rVV10": {"on_each_member's_sign": {"agree": 8, "disagree": 0}, "on_each_pair's_order": {"agree": 28, "disagree": 0}, "mean_difference": -0.7, "mean_absolute_difference_as_percent_of_the_mean_size": 8.6, "mean_absolute_difference_in_changes_between_members_as_percent_of_their_mean_size": 6.3}, "PBEsol against r²SCAN+rVV10": {"on_each_member's_sign": {"agree": 8, "disagree": 0}, "on_each_pair's_order": {"agree": 28, "disagree": 0}, "mean_difference": -0.125, "mean_absolute_difference_as_percent_of_the_mean_size": 1.9, "mean_absolute_difference_in_changes_between_members_as_percent_of_their_mean_size": 2.0}, "LDA against r²SCAN+rVV10": {"on_each_member's_sign": {"agree": 8, "disagree": 0}, "on_each_pair's_order": {"agree": 28, "disagree": 0}, "mean_difference": 0.288, "mean_absolute_difference_as_percent_of_the_mean_size": 3.5, "mean_absolute_difference_in_changes_between_members_as_percent_of_their_mean_size": 3.6}, "HSE06 against r²SCAN+rVV10": {"on_each_member's_sign": {"agree": 8, "disagree": 0}, "on_each_pair's_order": {"agree": 28, "disagree": 0}, "mean_difference": -0.213, "mean_absolute_difference_as_percent_of_the_mean_size": 2.6, "mean_absolute_difference_in_changes_between_members_as_percent_of_their_mean_size": 3.4}}}, {"quantity": "the wurtzite phase's C33, in GPa", "methods_and_checks": ["DFT, for one domain at 0 K, from structures that the learned potential PET-MAD proposed. Each functional has its own relaxations. Against measurements, the stiffness of stress-free cells in r²SCAN+rVV10 had errors of −2 to +5% (5 values) in GaN."], "members": [{"member": "n = 0 (Ga48N48)", "r²SCAN+rVV10": 404.0, "r²SCAN": 399.0, "PBEsol": 382.0, "LDA": 409.0, "HSE06": 401.0}, {"member": "n = 2 (Ga46Er2N48)", "r²SCAN+rVV10": 370.0, "r²SCAN": 366.0, "PBEsol": 350.0, "LDA": 374.0, "HSE06": 368.0}, {"member": "n = 4 (Ga44Er4N48)", "r²SCAN+rVV10": 336.0, "r²SCAN": 333.0, "PBEsol": 317.0, "LDA": 339.0, "HSE06": 335.0}, {"member": "n = 8 (Ga40Er8N48)", "r²SCAN+rVV10": 289.0, "r²SCAN": 287.0, "PBEsol": 273.0, "LDA": 290.0, "HSE06": 288.0}, {"member": "n = 12 (Ga36Er12N48)", "r²SCAN+rVV10": 254.0, "r²SCAN": 252.0, "PBEsol": 239.0, "LDA": 253.0, "HSE06": 253.0}, {"member": "n = 16 (Ga32Er16N48)", "r²SCAN+rVV10": 221.0, "r²SCAN": 220.0, "PBEsol": 207.0, "LDA": 220.0, "HSE06": 220.0}, {"member": "n = 20 (Ga28Er20N48)", "r²SCAN+rVV10": 192.0, "r²SCAN": 192.0, "PBEsol": 181.0, "LDA": 192.0, "HSE06": 192.0}, {"member": "n = 24 (Ga24Er24N48)", "r²SCAN+rVV10": 168.0, "r²SCAN": 166.0, "PBEsol": 157.0, "LDA": 167.0, "HSE06": 165.0}], "agreement": {"margin": 1.5, "all methods": {"on_each_member's_sign": {"agree": 8, "disagree": 0}, "on_each_pair's_order": {"agree": 28, "disagree": 0}}, "r²SCAN against r²SCAN+rVV10": {"on_each_member's_sign": {"agree": 8, "disagree": 0}, "on_each_pair's_order": {"agree": 28, "disagree": 0}, "mean_difference": -2.38, "mean_absolute_difference_as_percent_of_the_mean_size": 0.9, "mean_absolute_difference_in_changes_between_members_as_percent_of_their_mean_size": 1.8}, "PBEsol against r²SCAN+rVV10": {"on_each_member's_sign": {"agree": 8, "disagree": 0}, "on_each_pair's_order": {"agree": 28, "disagree": 0}, "mean_difference": -16.0, "mean_absolute_difference_as_percent_of_the_mean_size": 5.7, "mean_absolute_difference_in_changes_between_members_as_percent_of_their_mean_size": 4.7}, "LDA against r²SCAN+rVV10": {"on_each_member's_sign": {"agree": 8, "disagree": 0}, "on_each_pair's_order": {"agree": 28, "disagree": 0}, "mean_difference": 1.25, "mean_absolute_difference_as_percent_of_the_mean_size": 0.7, "mean_absolute_difference_in_changes_between_members_as_percent_of_their_mean_size": 2.7}, "HSE06 against r²SCAN+rVV10": {"on_each_member's_sign": {"agree": 8, "disagree": 0}, "on_each_pair's_order": {"agree": 28, "disagree": 0}, "mean_difference": -1.5, "mean_absolute_difference_as_percent_of_the_mean_size": 0.5, "mean_absolute_difference_in_changes_between_members_as_percent_of_their_mean_size": 1.2}}}]}